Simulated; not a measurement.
{"formula": "C8H14O10", "space_group": "P2_1/c", "property": "band gap", "method": {"name": "HSE06, without phonons or spin–orbit coupling, but for the values that name the coupling", "program": "dft", "known_error": "In our tests on crystals of molecules or rare-gas atoms, HSE06's gap was 2 to 4.6 eV narrower than our G₀W₀'s and 3.8 narrower than one measured band gap, though 0.3 above one edge of absorption."}, "notes": ["HSE06's band edges were sought on its k-mesh, at points where the ground state's bands lie at or near their edges, and where its own levels pointed to a narrower gap. So a place that symmetry doesn't fix is usually taken from those bands, and is only rough.", "Coordinates of k are in the reciprocal axes of the conventional cell."], "values": {"band_gap_eV": 6.68, "gap_type": "indirect, but nearly direct", "valence_top_at": "Γ", "conduction_bottom_at": "near k = (0.11, 0.04, −0.48)", "least_direct_gap_eV": 6.71, "least_direct_gap_at": "near k = (0.09, 0.04, −0.35)", "band_gap_with_spin_orbit_eV": 6.68}, "structure": {"cell": {"a": 7.24, "b": 9.16, "c": 8.535, "beta": 110.24}, "sites": [["C", "4e", 0.0534, 0.077, 0.2192], ["C", "4e", 0.0701, 0.5218, 0.4528], ["C", "4e", 0.2129, 0.6408, 0.5467], ["C", "4e", 0.3535, 0.6869, 0.461], ["H", "4e", 0.1503, 0.0751, 0.9375], ["H", "4e", 0.1343, 0.7369, 0.5664], ["H", "4e", 0.1603, 0.0284, 0.4499], ["H", "4e", 0.2355, 0.1743, 0.6567], ["H", "4e", 0.3036, 0.6023, 0.671], ["H", "4e", 0.3363, 0.0207, 0.7035], ["H", "4e", 0.466, 0.1617, 0.542], ["O", "4e", 0.0697, 0.5151, 0.841], ["O", "4e", 0.1327, 0.1968, 0.2426], ["O", "4e", 0.3053, 0.0977, 0.6184], ["O", "4e", 0.3883, 0.6151, 0.3536], ["O", "4e", 0.4387, 0.6873, 0.0157]], "relaxed_in": "r²SCAN+rVV10", "starting_structure": "a measured one from the Crystallography Open Database"}, "ground_state": {"method": "r²SCAN+rVV10", "program": "dft", "energy_above_hull_meV_per_atom": 86, "band_gap_eV": 5.32, "magnetic_order": "none"}, "notes_on_the_results": {"notes": ["Spin–orbit coupling doesn't change the gap in r²SCAN on this structure, and so is taken not to change HSE06's.", "The remaining notes are on the crystal's structure and ground state.", "Its volume ends 9% smaller than in the measured structure from which it began. The calculation leaves out thermal and zero-point expansion."]}, "run_times": {"this_property": ["HSE06 single point with band energies (64 atoms, 12 k-points, bands at 9 k-points): 35 s on 16 vCPUs (AMD EPYC).", "r²SCAN single point, 2 runs (64 atoms): 8 s (20 k-points) and 40 s (72 k-points) on 16 vCPUs.", "r²SCAN single point with band energies, 3 runs (64 atoms, 20 k-points): from 12 s (bands at 27 k-points) to 57 s (bands at 54 k-points) on 16 vCPUs, summing to 89 s.", "r²SCAN+SOC single point with band energies (64 atoms, 20 k-points, with a search for the band edges over many further k-points): 31 s on 16 vCPUs (AMD EPYC).", "Together these used 54 vCPU-minutes.", "Of these, the runs added for a study of the band edges with spin–orbit coupling (methods run: r²SCAN, r²SCAN+SOC) used 45 vCPU-minutes.", "A calculation may also rest on runs that weren't added for it."]}}